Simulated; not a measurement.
{"formula": "BeAl2O4", "space_group": "Pnma", "property": "the elastic constants, and the bulk, shear and Young's moduli", "method": {"name": "small strains, starting from the crystal as relaxed in rev-vdW-DF2", "program": "VASP 6.6.1", "run_in": "rev-vdW-DF2", "as_run": ["VASP strained the relaxed crystal, in rev-vdW-DF2."], "in_general": "The cell is strained slightly along each independent direction, its atoms are relaxed, and the elastic constants are read from the stresses, in the ground state's own method and magnetic order. The moduli are Hill's means for a dense polycrystal at 0 K. They say how a perfect crystal gives at first, and nothing of when it yields or breaks. Our DFT code, VASP or ABINIT gives the forces and stresses, and our own scripts fit the constants to them. Outside our DFT code they also relax the atoms, and they correct VASP's stress for its cutoff."}, "notes": ["VASP strained the relaxed crystal, in rev-vdW-DF2."], "values": {"bulk_modulus_in_GPa": 220, "shear_modulus_in_GPa": 152, "Young's_modulus_in_GPa": 371}, "structure": {"cell": {"a": 9.46, "b": 5.508, "c": 4.45}, "sites": [["Be", "4c", 0.0926, 0.25, 0.4331], ["Al", "4a", 0, 0, 0], ["Al", "4c", 0.2728, 0.25, 0.9945], ["O", "4c", 0.0904, 0.25, 0.7868], ["O", "4c", 0.4334, 0.25, 0.2407], ["O", "8d", 0.1633, 0.0158, 0.2567]], "relaxed_in": "rev-vdW-DF2", "starting_structure": "a measured one from the Crystallography Open Database"}, "notes_on_the_results": {"notes": ["Elastic constants in GPa (atoms relaxed under strains of about 1%, x along a and y in the plane of a and b): C₁₁ = 414, C₁₂ = 117, C₁₃ = 103, C₂₂ = 439, C₂₃ = 97.5, C₃₃ = 497, C₄₄ = 139, C₅₅ = 145, C₆₆ = 138.", "A polycrystal, by Hill's mean: bulk modulus 220 GPa, shear modulus 152 GPa, Young's modulus 371 GPa, Poisson's ratio 0.22."]}, "run_times": {"this_calculation": ["The learned potential PET-OMat, finite-difference Hessian to precondition DFT's relaxation, 6 runs (28 atoms): 11 to 12 s each on 4 vCPUs (AMD EPYC), summing to 71 s.", "VASP, rev-vdW-DF2 relaxation in a fixed cell for the elastic constants, 6 runs (28 atoms, 80 k-points, 3 steps): 2.9 to 5.1 min each on 32 vCPUs, summing to 21 min.", "Together these used 11 vCPU-hours."]}}